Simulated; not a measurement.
{"formula": "BaCa2S3", "space_group": "P-3m1", "property": "dielectric response", "method": {"name": "r²SCAN perturbation theory for the field, and r²SCAN+rVV10 finite displacements for the vibrations, at 0 K", "program": "dft", "known_error": "In our tests against measurements, in r²SCAN, electronic permittivities of main-group and closed-shell compounds were typically 4% too high (65 crystals), and static ones under 20 were 4% off (85, mostly measured at room temperature)."}, "notes": ["The indices and the reflectance, at normal incidence, hold well below the gap and above the vibrations, and the polarisability is by Clausius and Mossotti's relation. A single permittivity is a mean over directions, and the single index and the reflectance follow from the mean electronic permittivity. The principal indices are listed lowest first, and the birefringence is their spread.", "Tensors have x along a and y in the plane of a and b, and a Born tensor is that of the atom at its site's listed position, with a row for each direction of the field. An element's sites are numbered in the structure's order.", "The listed frequencies are harmonic, at Γ and transverse, with each degenerate set given once. Stability away from Γ wasn't calculated.", "The remaining notes are on the crystal's structure and ground state.", "The gap in r²SCAN+rVV10 is typically 20 to 30% too narrow, by our tests."], "values": {"static_permittivity": 11.6, "electronic_permittivity": 4.64, "ionic_permittivity": 6.98, "refractive_index": 2.15, "principal_refractive_indices": [2.148, 2.148, 2.165], "birefringence": 0.017, "reflectance_below_the_gap": 0.134, "electronic_polarisability_Å3_per_formula_unit": 20.3, "static_permittivity_tensor": [[11.6, 0, 0], [0, 11.6, 0], [0, 0, 11.7]], "electronic_permittivity_tensor": [[4.61, 0, 0], [0, 4.61, 0], [0, 0, 4.69]], "born_charges_e": [{"site": "Ba", "mean": 2.62, "tensor": [[2.52, 0, 0], [0, 2.52, 0], [0, 0, 2.81]]}, {"site": "Ca", "mean": 2.35, "tensor": [[2.37, 0, 0], [0, 2.37, 0], [0, 0, 2.29]]}, {"site": "S1", "mean": -2.37, "tensor": [[-2.39, 0, 0], [0, -2.39, 0], [0, 0, -2.33]]}, {"site": "S2", "mean": -2.47, "tensor": [[-2.44, 0, 0], [0, -2.44, 0], [0, 0, -2.53]]}], "infrared_active_frequencies_cm-1": [89, 145, 186, 210, 211, 280], "permittivity_that_each_adds": [0.27, 0.53, 0.94, 3.41, 1.77, 0.05], "other_optical_frequencies_cm-1": [125, 196, 204, 307], "highest_polar_longitudinal_frequency_cm-1": 325}, "structure": {"cell": {"a": 4.168, "c": 10.311}, "sites": [["Ba", "1a", 0, 0, 0], ["Ca", "2d", "1/3", "2/3", 0.3456], ["S", "1b", 0, 0, 0.5], ["S", "2d", "1/3", "2/3", 0.8081]], "relaxed_in": "r²SCAN+rVV10", "starting_structure": "a calculated one from the Open Quantum Materials Database"}, "ground_state": {"method": "r²SCAN+rVV10", "program": "dft", "energy_above_hull_meV_per_atom": 46, "magnetic_order": "none"}, "notes_on_the_results": {"notes": ["Of the 6.98 that the ions add to the mean permittivity, 3.41 comes from the vibration at 210 cm⁻¹ (kinetic energy 58% S and 42% Ca), 1.77 from that at 211 cm⁻¹ (59% S and 41% Ca) and 0.94 from that at 186 cm⁻¹ (93% S). The lowest vibration that adds 0.1 or more is at 89 cm⁻¹ (50% Ba, 32% Ca and 18% S), and adds 0.27. The polar vibrations' mean frequency, weighted by what each adds and taken over inverse squares, is 185 cm⁻¹.", "The lowest optical vibration's kinetic energy is 50% Ba, 32% Ca and 18% S, and the highest one's 52% S and 48% Ca.", "The structure's symmetry forbids piezoelectricity."]}, "run_times": {"this_property": ["r²SCAN+rVV10 finite-difference Γ-point phonons with their ground state (6 atoms, 144 k-points): 21 s on 16 vCPUs (Intel Xeon).", "r²SCAN DFPT permittivity and Born charges with their ground state (6 atoms, 144 k-points, further k-points of its own for the field's response): 8 s on 16 vCPUs (Intel Xeon).", "Together these used 7.7 vCPU-minutes."]}}